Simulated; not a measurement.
{"formula": "Cs2La4Cu4S9", "space_group": "C2/m", "property": "band gap", "method": {"name": "HSE06, without phonons or spin–orbit coupling, but for the values that name the coupling", "program": "dft", "known_error": "In our tests on 80 compounds of Cu or Ag, HSE06 missed the measured gap by 0.35 eV on average, and was usually too narrow."}, "notes": ["Coordinates of k are in the reciprocal axes of the conventional cell."], "values": {"band_gap_eV": 1.37, "gap_type": "indirect", "valence_top_at": "Γ", "conduction_bottom_at": "zone-boundary point k = (1, 0, −0.5)", "least_direct_gap_eV": 1.51, "least_direct_gap_at": "zone-boundary point k = (1, 0, −0.5)", "band_gap_with_spin_orbit_eV": 1.37}, "structure": {"cell": {"a": 14.321, "b": 4.096, "c": 16.899, "beta": 107.01}, "sites": [["Cs", "4i", 0.0297, 0, 0.7617], ["La", "4i", 0.2279, 0, 0.6018], ["La", "4i", 0.3475, 0, 0.9478], ["Cu", "4i", 0.2277, 0, 0.2082], ["Cu", "4i", 0.4287, 0, 0.5359], ["S", "2a", 0, 0, 0], ["S", "4i", 0.1385, 0, 0.4282], ["S", "4i", 0.2961, 0, 0.1], ["S", "4i", 0.3345, 0, 0.7758], ["S", "4i", 0.4048, 0, 0.3887]], "relaxed_in": "r²SCAN+rVV10", "starting_structure": "a calculated one from the Open Quantum Materials Database"}, "ground_state": {"method": "r²SCAN+rVV10", "program": "dft", "energy_above_hull_meV_per_atom": 32, "band_gap_eV": 0.73, "magnetic_order": "none"}, "notes_on_the_results": {"notes": ["Spin–orbit coupling doesn't change the gap in r²SCAN on this structure, and so is taken not to change HSE06's."]}, "run_times": {"this_property": ["HSE06 single point with band energies (19 atoms, 40 k-points, bands at 4 k-points): 66 s on 32 vCPUs (Intel Xeon).", "r²SCAN single point (19 atoms, 24 k-points): 29 s on 4 vCPUs (Intel Xeon).", "r²SCAN single point (19 atoms, 90 k-points): 20 s on 16 vCPUs (Intel Xeon).", "r²SCAN single point with band energies, 2 runs (19 atoms, 64 k-points): 11 s (bands at 22 k-points) and 51 s (bands at 112 k-points) on 16 vCPUs (Intel Xeon).", "r²SCAN+SOC single point with band energies (19 atoms, 40 k-points, with a search for the band edges over many further k-points): 29 s on 16 vCPUs (Intel Xeon).", "Together these used 67 vCPU-minutes.", "Of these, the runs added for a study of the band edges with spin–orbit coupling (methods run: r²SCAN, r²SCAN+SOC) used 32 vCPU-minutes.", "A calculation may also rest on runs that weren't added for it."]}}